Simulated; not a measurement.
{"formula": "V5Si3", "space_group": "I4/mcm", "property": "relaxed structure and ground state", "method": {"name": "revPBE+D3", "program": "dft", "in_general": "The crystal is relaxed with density functional theory in a plane-wave PAW code, using revPBE+D3, with spin. That is revPBE, a GGA functional, with the D3(BJ) correction for dispersion forces. DFT starts from a learned potential's guess (PET-MAD or PET-OMat) where that lies near the starting structure, and from the starting structure too where the guess goes far. A few collinear magnetic orders are tried wherever a moment survives, and the relaxation keeps the starting symmetry unless such an order lowers it. All this is at 0 K, for perfectly ordered crystals, without zero-point energy, spin–orbit coupling or a Hubbard U."}, "structure": {"cell": {"a": 9.211, "c": 4.616}, "sites": [["V", "4b", 0, 0.5, 0.25], ["V", "16k", 0.0748, 0.2248, 0], ["Si", "4a", 0, 0, 0.25], ["Si", "8h", 0.1665, 0.6665, 0]], "relaxed_in": "revPBE+D3", "starting_structure": "a measured one from the Crystallography Open Database", "before_relaxation": {"space_group": "I4/mcm", "cell": {"a": 9.429, "c": 4.756}, "sites": [["V", "4b", 0, 0.5, 0.25], ["V", "16k", 0.074, 0.223, 0], ["Si", "4a", 0, 0, 0.25], ["Si", "8h", 0.17, 0.67, 0]]}}, "values": {"volume_Å3_per_atom": 12.24, "density_g_per_cm3": 5.75, "formation_energy_eV_per_atom": -0.719, "band_gap_eV": 0.0, "magnetic_order": "none"}, "measured": ["Measured at an unlisted temperature: a = 9.429 Å and c = 4.756 Å (Acta Chemica Scandinavica 9, 1107, 1955; COD 1539602). The relaxed volume is 7.4% smaller. In the measured cell, the relaxed fractional coordinates put every atom within 0.05 Å of its measured place."], "notes_on_the_results": {"notes": ["Relaxed V₅Si₃: space group I4/mcm, 16 atoms in the primitive cell, 12.24 Å³ per atom, 5.75 g/cm³", "Neighbours: V1 has 10 V (2 at 2.31 and 8 at 2.87 Å) and 4 Si at 2.46 Å. V2 has 6 Si (2 at 2.44, 2 at 2.47 and 2 at 2.65 Å) and 9 V at 2.61 to 3.09 Å. Si1 has 2 Si at 2.31 Å and 8 V at 2.47 Å. Si2 has 10 V (4 at 2.44, 2 at 2.46 and 4 at 2.65 Å).", "Formation energy: −0.719 eV per atom, from bcc V (space group Im-3m) and Si (space group Fd-3m).", "Magnetism: no moments. No lower state came from starting with parallel or opposed spins.", "Band gap (revPBE+D3): none, so it is a metal. The density of states at the Fermi level, averaged over about 0.1 eV, is 0.62 per eV per atom."]}, "run_times": {"this_calculation": ["revPBE+D3 single point, 16 runs: from 4 s (16 atoms, 160 k-points, light settings) to 31 s (16 atoms, 160 k-points, spin-polarised, light settings) on 4 vCPUs, summing to 4.0 min.", "revPBE+D3 relaxation (16 atoms, 180 k-points, 6 steps): 35 s on 4 vCPUs (Intel Xeon).", "revPBE+D3 single point with band energies (16 atoms, 320 k-points, bands at 129 k-points): 24 s on 16 vCPUs (Intel Xeon).", "s-dftd3, D3 dispersion energies at several volumes (16 atoms): 1 s on 4 vCPUs (Intel Xeon).", "Together these used 25 vCPU-minutes."]}}